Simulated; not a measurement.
{"formula": "ScFeRuP2", "space_group": "I-4m2", "property": "plasma frequency and Fermi velocity", "method": {"name": "r²SCAN", "program": "The DFT code and BoltzTraP2 26.3.1", "known_error": "In our tests on 28 metals, its plasma frequencies missed the measured ones by 13% in the median and were mostly too high, most of all in the magnets Fe and FeSn, at 1.7 and 2.6 times the measured."}, "notes": ["BoltzTraP2 interpolated the bands from 264 irreducible k-points. The sums over the Fermi surface are at 300 K, without spin–orbit coupling. The plasma frequency is Drude's, unscreened. All electrons are taken to have one mean free path λ, which isn't calculated. Correlations that make electrons heavier are left out.", "The remaining notes are on the crystal's structure and ground state.", "r²SCAN puts the magnetic metals Cr, Fe and Co too low in energy beside many of their compounds, so one that has been made can seem unstable, most of all where that element is among its competing phases."], "values": {"plasma_frequency_eV": 4.02, "rms_fermi_velocity_1e5_m_per_s": 4.38, "resistivity_times_mean_free_path_1e-16_ohm_m2": 14.8, "lowest_plasma_frequency_eV": 3.5, "highest_plasma_frequency_eV": 4.9, "resistivity_times_mean_free_path_along_best_axis_1e-16_ohm_m2": 10.7, "resistivity_times_mean_free_path_along_worst_axis_1e-16_ohm_m2": 18.2}, "structure": {"cell": {"a": 3.864, "c": 9.193}, "sites": [["Sc", "2a", 0, 0, 0], ["Fe", "2c", 0, 0.5, 0.25], ["Ru", "2d", 0, 0.5, 0.75], ["P", "4e", 0, 0, 0.3764]], "relaxed_in": "r²SCAN", "starting_structure": "a calculated one from the Alexandria database"}, "ground_state": {"method": "r²SCAN", "program": "dft", "energy_above_hull_meV_per_atom": 55, "magnetic_order": "none"}, "notes_on_the_results": {"notes": ["The plasma frequency is 3.50 eV in the ab plane and 4.90 along c, with a root mean square of 4.02. On their own k-mesh, these sums have 0.44 states per eV and atom at the Fermi level.", "The resistivity times λ is 18.2 × 10⁻¹⁶ Ω m² in the ab plane and 10.7 along c, with a harmonic mean of 14.8."]}, "run_times": {"this_property": ["r²SCAN single point with band energies, 3 runs (5 atoms, 600 k-points): from 10 s (bands at 108 k-points) to 12 s (bands at 264 k-points) on 4 vCPUs (AMD EPYC), summing to 32 s.", "BoltzTraP2, band interpolation and Boltzmann transport, 2 runs (5 atoms, 4 bands): 5 s (108 irreducible k-points) and 6 s (264 irreducible k-points) on 4 vCPUs (AMD EPYC).", "Together these used 2.9 vCPU-minutes."]}}